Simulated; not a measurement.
{"formula": "Nb2Co2Pt", "space_group": "P4/mbm", "property": "orbital make-up of the electronic states", "method": {"name": "r²SCAN, with Löwdin's projections of the states", "program": "our DFT code", "known_error": "In our tests on 61 crystals, our DFT code and VASP agreed within 0.05 eV on a centre and 1 point on a share nine times in ten, but another choice of orbitals often changes a share by 10 to 60% of itself, and typically moves a centre by 0.1 eV, or by 0.3 for an early metal's d and 0.7 for a metal's p."}, "notes": ["Our DFT code projects the states on free atoms' orbitals, made orthogonal by Löwdin's method, and our own script averages over energy, so counts and shares are approximate.", "A shell's centre is the mean energy of the middle 80% of its filled states, over all its element's atoms, and its marks are the means around their 10% and 90% points. Its count includes its share of the bonds, so a formally empty shell has one too.", "Energies are from the Fermi level, and states are counted down to −12 eV, or −17 for Nb 4d. A shell may have gaps between its marks, so its centre is a mean and needn't be a level. Weight in a distant band can pull a mark far out, and the centre too.", "Densities of states are of both spins, and are converged to about 5%, except beside narrow peaks and in dips. Those at the Fermi level are averaged over about 0.1 eV, so beside a steep edge they take in its tail.", "The rest of the states lies in shells that aren't named, such as most elements' outer s, or in no orbital, as between the atoms. Most metals' empty p shells aren't projected on, so their neighbours' counts and shares take in part of that weight.", "These states are calculated without spin–orbit coupling, which would split Pt 5d.", "The remaining notes are on the crystal's structure and ground state.", "r²SCAN puts the magnetic metals Cr, Fe and Co too low in energy beside many of their compounds, so one that has been made can seem unstable, most of all where that element is among its competing phases.", "r²SCAN can give a metal moments that are too large, or that the real one lacks, and can choose the wrong order."], "structure": {"cell": {"a": 6.866, "c": 3}, "sites": [["Nb", "4g", 0.1726, 0.6726, 0], ["Co", "4h", 0.3713, 0.8713, 0.5], ["Pt", "2b", 0, 0, 0.5]], "relaxed_in": "r²SCAN", "starting_structure": "a calculated one from the Open Quantum Materials Database"}, "values": {"filled_shells": {"Nb 4d": {"electrons_per_atom": 4.3, "centre_eV": -2.99, "lower_mark_eV": -5.4, "upper_mark_eV": -0.7}, "Co 3d": {"electrons_per_atom": 7.8, "centre_eV": -2.28, "lower_mark_eV": -4.2, "upper_mark_eV": -0.9}, "Pt 5d": {"electrons_per_atom": 8.8, "centre_eV": -3.93, "lower_mark_eV": -5.4, "upper_mark_eV": -1.7}}, "states_at_the_fermi_level_per_eV_per_atom": 0.45, "mean_states_per_eV_per_atom_in_ranges_from_the_fermi_level": {"−1.5 to 0 eV": 0.98, "−0.3 to 0 eV": 0.47, "0 to 0.3 eV": 0.38, "0 to 1.5 eV": 0.81}, "shares_at_the_fermi_level_percent": {"Co 3d": 38, "Nb 4d": 36, "Pt 5d": 9, "the rest": 16}, "states_at_the_fermi_level_per_eV_per_atom_of_its_element": {"Nb 4d": 0.41, "Co 3d": 0.43, "Pt 5d": 0.21}}, "ground_state": {"method": "r²SCAN", "program": "our DFT code", "energy_above_hull_meV_per_atom": 21, "magnetic_order": "antiferromagnetic"}, "notes_on_the_results": {"notes": ["Within 1.5 eV of the Fermi level the density of states, per eV and atom and averaged over about 0.1 eV, is highest (1.84) at the lower end of that range. Within 1.5 eV of the Fermi level it is lowest (0.36) at +0.15 eV."]}, "run_times": {"this_property": ["Our DFT code, r²SCAN single point with density of states (10 atoms, 300 k-points, 2,200-point k-mesh for the density of states, spin-polarised): 73 s on 16 vCPUs (AMD EPYC)."]}}